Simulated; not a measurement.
{"formula": "NdIr2Si2", "space_group": "P4/nmm", "property": "electric field gradients and quadrupole couplings", "method": {"name": "r²SCAN", "program": "our DFT code", "known_error": "These runs use's own PAW data, which differ from the ground state's."}, "notes": ["The gradients are for atoms at rest. Vzz is the tensor's principal value of largest size. A coupling is the size of eQVzz/h, for the isotope's tabulated quadrupole moment Q (Stone, IAEA, INDC(NDS)-0833, 2021). A site's number counts its element's sites in the structure's order.", "Spin–orbit coupling is left out, which can move the gradients at and beside Ir. In our tests it moved some heavy elements' by next to nothing, and Bi's in Bi₂Se₃ by over half.", "In our tests on five metals of lanthanides with 4f in the core, each relaxed in both codes, our DFT code's and VASP's gradients at atoms other than the lanthanide and Pt differed by up to a quarter, and small ones and their asymmetries by more.", "Any hyperfine field from the 4f moments of Nd is left out.", "The remaining notes are on the crystal's structure and ground state.", "A real form can lie above another if it is made at high pressure or temperature. DFT can also misrank two forms, as r²SCAN puts rutile above anatase, and hcp Co above bcc.", "Nd is calculated as trivalent, with its 4f electrons held in the core, so their moment and levels are left out. Its PAW file is pslibrary's, regenerated with an added f projector that was set by agreement with VASP.", "The ground state's values with spin–orbit coupling are our DFT code's without it, plus the changes that VASP finds in r²SCAN, since our DFT code can't add it with our PAW files that hold 4f electrons in the core."], "caution": "Some of these results are doubtful; see the notes after them.", "values": {"sites": {"Nd": {"Vzz_1e21_V_per_m2": null}, "Ir1": {"Vzz_1e21_V_per_m2": 10.0, "asymmetry": 0.0, "Vzz_axis": "along c", "isotope": "191Ir", "quadrupole_coupling_size_MHz": 197, "highest_NQR_line_MHz": 98.6}, "Ir2": {"Vzz_1e21_V_per_m2": -2.02, "asymmetry": 0.0, "Vzz_axis": "along c (towards a neighbouring Si)", "isotope": "191Ir", "quadrupole_coupling_size_MHz": 39.9, "highest_NQR_line_MHz": 20.0}, "Si1": {"Vzz_1e21_V_per_m2": -2.01, "asymmetry": 0.0}, "Si2": {"Vzz_1e21_V_per_m2": -1.9, "asymmetry": 0.0}}}, "structure": {"origin_choice": 2, "cell": {"a": 4.169, "c": 9.868}, "sites": [["Nd", "2c", 0.25, 0.25, 0.2554], ["Ir", "2a", 0.75, 0.25, 0], ["Ir", "2c", 0.25, 0.25, 0.6266], ["Si", "2b", 0.75, 0.25, 0.5], ["Si", "2c", 0.25, 0.25, 0.8711]], "relaxed_in": "r²SCAN", "starting_structure": "a calculated one from the Materials Project"}, "ground_state": {"method": "r²SCAN", "program": "our DFT code", "energy_above_hull_meV_per_atom": 26, "magnetic_order_without_4f_moments": "none"}, "notes_on_the_results": {"notes": ["In 10²¹ V/m², Vzz comes out as +6.0 (asymmetry 0.00) at Nd. That isn't given as a value, since the 4f electrons are frozen as a round shell, which leaves out their own gradient.", "At Ir2, a coarser mesh of k-points changes the gradient by 21%.", "By Löwdin's projections in our DFT code, Ir1's d orbitals hold 8.09 electrons, and dxy + dx²−y² − (dxz + dyz)/2 − dz² is −0.21, with z along the axis of Vzz; Ir2's d orbitals hold 8.14 electrons, and dxy + dx²−y² − (dxz + dyz)/2 − dz² is −0.02, with z along the axis of Vzz. These counts move charge from anions to cations, so they compare only between sites with like neighbours, and to about 0.03 electron. A positive imbalance makes Vzz more positive, but uneven p orbitals, which aren't counted, often outweigh it.", "The gradient at Ir1 and Ir2 is less sure than the known error says.", "At Si1 and Si2, a coarser mesh of k-points may change the gradient by up to a quarter, or by 0.04 × 10²¹ V/m² where it is small.", "The remaining notes are on the crystal's structure and ground state.", "The crystal lies 26 meV per atom above another structure of this formula, one from the Materials Project in space group I4/mmm."]}, "run_times": {"this_property": ["Our DFT code, r²SCAN single point with electric field gradients (10 atoms, 2,352 k-points): 1.7 min on 4 vCPUs (Intel Xeon).", "Our DFT code, r²SCAN single point with electric field gradients on a coarser k-mesh as a check (10 atoms, 1,152 k-points): 55 s on 4 vCPUs (Intel Xeon).", "Our DFT code, r²SCAN single point (10 atoms, 576 k-points): 19 s on 4 vCPUs (AMD EPYC).", "Together these used 12 vCPU-minutes."]}}